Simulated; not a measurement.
{"formula": "SrCuSeF", "space_group": "P4/nmm", "property": "vacancy", "of": {"defect": "Se vacancy", "charge": 0}, "method": {"name": "r²SCAN supercell, relaxed in a fixed cell", "program": "dft", "known_error": "In 25 pure metals the vacancy's energy was 0.3 eV from the measured one on average and up to 1.1 eV off, and five vacancies other than O's in compounds with a gap were 0.2 to 1.1 eV too low; no alloy or metallic compound was checked, and of magnetic compounds only two oxides, whose O vacancies were 0.3 and 0.9 eV too high."}, "notes": ["It is in a supercell of 64 atoms that repeats every 11.5 Å.", "In the compound the chemical potential of Se is at most its element's, and wherever it is lower, the vacancy costs less by as much.", "Only the neutral defect was calculated, though in a crystal with a gap a charged one may cost less.", "The remaining notes are on the crystal's structure and ground state.", "r²SCAN puts Cu's and Ag's filled d levels too high, so such a compound's gap is typically 0.6 to 1.1 eV too narrow, and can close."], "values": {"formation_energy_with_its_atom_put_in_its_element_eV": 2.93, "the_same_with_no_atom_moved_eV": 3.72, "element_as": "trigonal Se (space group P3_121)", "change_of_net_moment_muB": 0.0}, "structure": {"origin_choice": 2, "cell": {"a": 4.05, "c": 8.846}, "sites": [["Sr", "2c", 0.25, 0.25, 0.3392], ["Cu", "2a", 0.75, 0.25, 0], ["Se", "2c", 0.25, 0.25, 0.8318], ["F", "2b", 0.75, 0.25, 0.5]], "relaxed_in": "r²SCAN", "starting_structure": "a calculated one from the Materials Project"}, "ground_state": {"method": "r²SCAN", "program": "dft", "energy_above_hull_meV_per_atom": 0, "magnetic_order": "none"}, "notes_on_the_results": {"notes": ["Relaxing moves the nearest atoms: 4 Cu by 0.07 to 0.60 Å inwards. The distances that shorten by 0.4 Å or more, to under 3.6 Å, are 4 Cu–Cu from 2.86 to 2.42 Å and 1 Cu–Cu from 4.05 to 2.57 Å.", "The crystal's gap in r²SCAN is 1.75 eV, and the vacancy leaves no level deep in it, and no free electrons or holes. Its filled levels lie in the valence band or near it, so any electrons that it frees lie that low, which doesn't rule out a deep donor.", "A learned potential (PET-OMat) gave DFT its first guess. It also pushed the atoms around this vacancy to look for other minima, and the lowest that it reached in that way led DFT to the form that counts. Such a search can miss a still lower one. Also relaxed: the same site from its first guess, 0.08 eV higher (its largest move is Cu's 0.35 Å and its shortest new contact is Cu–Cu at 2.42 Å)."]}, "run_times": {"this_property": ["The learned potential PET-OMat, relaxations of a supercell with a vacancy (63 atoms, 1 defect position): 41 s on 16 vCPUs (AMD EPYC).", "r²SCAN relaxation in a fixed cell, 4 runs (2×2×2 k-mesh): from 20 s (63 atoms, 5 steps) to 33 s (63 atoms, 6 steps) on 16 vCPUs (AMD EPYC), summing to 1.9 min.", "r²SCAN single point, 8 runs (63 atoms): from 21 s to 41 s (both of those: 2×2×2 k-mesh, spin-polarised) on 16 vCPUs (AMD EPYC), summing to 3.9 min.", "r²SCAN single point, 2 runs: 7 s (8 atoms, 128 k-points) and 37 s (63 atoms, 2×2×2 k-mesh) on 4 vCPUs (AMD EPYC).", "r²SCAN single point (8 atoms, 64 k-points): 6 s on 4 vCPUs (AMD EPYC).", "Together these used 1.8 vCPU-hours.", "Its runs, timed or not, include those on the perfect crystal, but not any shared ones behind its element's energy."]}}